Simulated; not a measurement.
{"formula": "MnSnO4", "space_group": "I-4m2", "property": "phonon spectrum", "method": {"name": "harmonic phonons by finite displacements in r²SCAN+U", "program": "The DFT code for the forces and phonopy 4.13 for the dynamical matrices, with our own scripts for the force constants, their interpolation and the sums", "known_error": "In our tests on crystals that r²SCAN makes magnetic metals, the highest optical frequency at Γ, without any longitudinal shift, was typically 4% from the measured one and at worst 19% (12 crystals), but it gave a stable ferromagnet (hcp Co) a large imaginary mode in two programs. Those tests had phonopy's usual interpolation, and not this one, which hasn't been tested against measurement. It's least sure for the softest sound waves, which it can make too stiff or too soft, and so for the displacements, above all in layers, chains or molecules."}, "notes": ["The force constants are from frozen waves at 4 distinct wavevectors, on a superlattice that is at least 7 Å across.", "The electrons are smeared by 0.15 eV, which weakens any anomaly that comes from the Fermi surface.", "On a superlattice under 10 Å across the displacements may be off by 5% or more, since it has few of the long waves on which they rest.", "The sums over the modes are given whether or not the crystal survives to each temperature, and leave out anharmonicity, thermal expansion, the electrons' part and the spins' part.", "The k-points can move a metal's low modes far: in our tests a denser mesh raised one by half in one metal, and made a large imaginary one real in another.", "An instability that the Fermi surface causes between the calculated wavevectors could be missed, as could a weak one to a uniform strain.", "The Debye temperature is that of a Debye spectrum with the same mean frequency, and can lie far from the usual one, which rests on the sound waves.", "Wavevectors q are in the reciprocal axes of the conventional cell.", "The values leave out spin–orbit coupling.", "The remaining notes are on the crystal's structure and ground state.", "r²SCAN+U can choose the wrong magnetic order, or give one to a crystal that really has none."], "caution": "Some of these results are doubtful; see the notes after them.", "structure": {"cell": {"a": 3.843, "c": 9.793}, "sites": [["Mn", "2a", 0, 0, 0], ["Sn", "2c", 0, 0.5, 0.25], ["O", "4e", 0, 0, 0.1922], ["O", "4f", 0, 0.5, 0.0362]], "relaxed_in": "r²SCAN+U (U = 1.7 eV on Mn)", "starting_structure": "a calculated one from the Alexandria database"}, "values": {"has_imaginary_modes": false, "highest_frequency_cm-1": 809, "optical_frequencies_at_gamma_cm-1": [131, 131, 188, 188, 256, 256, 333, 419, 419, 509, 547, 567, 594, 790, 790], "frequencies_at_zone_boundary_cm-1": {"q = (0, 0, 1)": [64, 64, 114, 114, 187, 187, 196, 253, 258, 258, 414, 414, 518, 525, 620, 686, 790, 790], "q = (1/2, 1/2, 0)": [76, 94, 172, 216, 271, 288, 339, 342, 345, 345, 461, 472, 516, 518, 600, 647, 726, 808], "q = (1/2, 0, 1/2)": [94, 120, 168, 206, 235, 244, 255, 258, 335, 348, 395, 474, 494, 550, 592, 637, 789, 790]}, "dispersion_cm-1": {"(ζ, 0, 0)": {"ζ = 0": [0, 0, 0, 131, 131, 188, 188, 256, 256, 333, 419, 419, 509, 547, 567, 594, 790, 790], "ζ = 1/4*": [64, 75, 152, 155, 200, 212, 239, 261, 296, 349, 409, 467, 491, 545, 574, 601, 789, 789], "ζ = 1/2*": [94, 134, 168, 193, 221, 243, 255, 282, 326, 353, 396, 466, 502, 550, 591, 637, 789, 789], "ζ = 3/4*": [89, 141, 146, 166, 207, 207, 237, 261, 290, 304, 406, 457, 505, 534, 612, 646, 790, 794], "ζ = 1": [64, 64, 114, 114, 187, 187, 196, 253, 258, 258, 414, 414, 518, 525, 620, 686, 790, 790]}, "(ζ, ζ, 0)": {"ζ = 0": [0, 0, 0, 131, 131, 188, 188, 256, 256, 333, 419, 419, 509, 547, 567, 594, 790, 790], "ζ = 1/8*": [47, 74, 107, 162, 179, 196, 214, 260, 281, 341, 424, 438, 501, 543, 572, 594, 783, 796], "ζ = 1/4*": [93, 129, 152, 190, 221, 244, 268, 283, 322, 353, 446, 481, 482, 529, 585, 603, 762, 805], "ζ = 3/8*": [95, 123, 156, 214, 247, 279, 318, 327, 341, 351, 465, 468, 511, 518, 596, 630, 738, 808], "ζ = 1/2": [76, 94, 172, 216, 271, 288, 339, 342, 345, 345, 461, 472, 516, 518, 600, 647, 726, 808]}, "(0, 0, ζ)": {"ζ = 0": [0, 0, 0, 131, 131, 188, 188, 256, 256, 333, 419, 419, 509, 547, 567, 594, 790, 790], "ζ = 1/4*": [24, 24, 60, 128, 128, 188, 188, 256, 256, 327, 418, 418, 509, 541, 573, 614, 790, 790], "ζ = 1/2*": [46, 46, 117, 122, 122, 188, 188, 257, 257, 307, 416, 416, 511, 534, 590, 649, 790, 790], "ζ = 3/4*": [60, 60, 117, 117, 167, 187, 187, 258, 258, 276, 415, 415, 515, 529, 610, 676, 790, 790], "ζ = 1": [64, 64, 114, 114, 187, 187, 196, 253, 258, 258, 414, 414, 518, 525, 620, 686, 790, 790]}}, "density_of_states": {"bin_width_cm-1": 50, "percent_of_modes": [0, 3, 9, 11, 9, 11, 11, 2, 5, 10, 8, 4, 7, 0, 1, 7, 3]}, "mean_frequency_cm-1": 386, "mean_frequency_by_element_cm-1": {"Mn": 299, "Sn": 219, "O": 449}, "debye_temperature_of_the_mean_frequency_K": 740, "widest_gap_cm-1": 40, "branch_groups": [{"branches": 10, "range_cm-1": [0, 356], "kinetic_energy_percent": {"O": 47, "Sn": 28, "Mn": 25}}, {"branches": 4, "range_cm-1": [395, 550], "kinetic_energy_percent": {"O": 93}}, {"branches": 2, "range_cm-1": [567, 686], "kinetic_energy_percent": {"O": 83, "Mn": 16}}, {"branches": 2, "range_cm-1": [726, 809], "kinetic_energy_percent": {"O": 96}}], "zero_point_energy_meV_per_atom": 71.7, "vibrational_free_energy_meV_per_atom": {"50 K": 72, "100 K": 70, "200 K": 63, "298 K": 48, "600 K": -32, "1000 K": -193}, "vibrational_entropy_J_per_K_mol_atoms": {"50 K": 0.8, "100 K": 3.8, "200 K": 11.1, "298 K": 17.7, "600 K": 32.3, "1000 K": 44.4}, "isochoric_heat_capacity_J_per_K_mol_atoms": {"50 K": 2.2, "100 K": 7.0, "200 K": 14.3, "298 K": 18.4, "600 K": 22.9, "1000 K": 24.1}, "isochoric_specific_heat_at_298_K_J_per_g_K": 0.465, "mean_on_site_force_constant_N_per_m": {"Mn": 356, "Sn": 460, "O": 232}, "rms_displacement_along_one_axis_at_298_K_Å": {"Mn": 0.061, "Sn": 0.058, "O": 0.086}, "rms_displacement_along_one_axis_at_0_K_Å": {"Mn": 0.036, "Sn": 0.03, "O": 0.057}, "rms_displacement_by_axis_at_298_K_Å": {"Mn": {"c": 0.056, "perpendicular to c": 0.064}, "Sn": {"c": 0.06, "perpendicular to c": 0.056}, "O": {"c": 0.068, "perpendicular to c": 0.094}}}, "ground_state": {"method": "r²SCAN+U", "program": "dft", "energy_above_hull_meV_per_atom": 147, "magnetic_order": "ferromagnetic", "kind_of_order_is_decided_in_this_method": false}, "notes_on_the_results": {"notes": ["For the interpolation, each force constant is shared among its pair's periodic images, with weights that fall as the seventh power of their distance, and the shares are then adjusted to meet Born and Huang's conditions of rotational invariance and zero stress. That leaves the modes at the superlattice's own wavevectors as they were calculated.", "The zone's boundary is listed only where a wave doubles the cell. The softest mode there has 67% of its kinetic energy on Sn and 29% on O, and moves the atoms mostly perpendicular to c.", "It's calculated as a metal, without LO–TO splitting, so if the real crystal has a gap, the top of each band of modes may be too low.", "The forces are those of its calculated ferromagnetic order at 0 K.", "The dispersion's lines are in the reciprocal axes of the conventional cell, and run from Γ up to the wave that doubles the primitive cell. A point with * is interpolated, which is least sure for the lowest branches, and can make a real mode imaginary, or an imaginary one real. On a superlattice under 10 Å across, a low mode with * can be off by half or more, as one was in our test of HfVGe.", "The remaining notes are on the crystal's structure and ground state.", "The crystal lies 147 meV per atom above another structure of this formula, one from our own calculations in space group Pbcn.", "The magnetic order is undecided, since the lowest states are too close to rank with confidence.", "The crystal comes out as a metal with its U, which suits insulators: a U favours moments, and an order of charges or orbitals that would open a gap can be missed."]}, "run_times": {"this_property": ["r²SCAN+U single point (6 atoms, 1,176 k-points, spin-polarised): 41 s on 4 vCPUs (Intel Xeon).", "r²SCAN+U single point, 28 runs (spin-polarised): from 17 s (6 atoms, 1,176 k-points) to 1.8 min (12 atoms, 588 k-points) on 16 vCPUs, summing to 29 min.", "phonopy, phonon spectrum and thermal properties from given force constants (6 atoms): 1 s on 4 vCPUs (AMD EPYC).", "phonopy, phonon spectrum and thermal properties from given force constants (6 atoms): 1 s on 1 vCPU (Intel Xeon).", "phonopy, phonon density of states from given force constants (6 atoms): 1 s on 1 vCPU (Intel Xeon).", "phonopy, phonon dispersion from given force constants (6 atoms): 1 s on 1 vCPU (Intel Xeon).", "Together these used 7.8 vCPU-hours."]}}